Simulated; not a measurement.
{"formula": "BaCoAl4Si2", "space_group": "P4/mmm", "property": "optical response and colour of a metal", "method": {"name": "r²SCAN", "program": "dft", "known_error": "In our tests on 21 metals, its reflectance near 633 nm missed the measured one by 4 percentage points in the median, but by 19 to 28 in copper, TiN and AuAl₂, and in an earlier test by 38 in VN."}, "notes": ["The spectrum is that of independent particles, without local fields or spin–orbit coupling. The free electrons' damping isn't calculated, but taken as 0.1 eV. The transitions between bands are smeared by 0.1 eV, and their lifetimes, which would smooth peaks and dips, are left out.", "A reflectance is a flat surface's at normal incidence, and the colour is that of its mirror reflection in daylight. They and ε are means over polarisations. The film is free-standing and has that mean ε, and the sunlight is AM1.5G. The sphere is far smaller than the wavelength, and a value for a range is a mean over photon energy. The dip is the lowest clear local minimum from 390 to 750 nm, and its place is only rough.", "The lowest plasmon is taken as the first energy at which ε₁ rises through zero with an ε₂ under 2, or under 5 if that zero is sharp. The strongest peak of energy loss can lie far higher. Over 8 eV ε₁ often grazes zero, so the plasmon can be many eV wide, and another zero could have counted. Its energy hasn't been tested against measurement.", "The remaining notes are on the crystal's structure and ground state.", "r²SCAN puts the magnetic metals Cr, Fe and Co too low in energy beside many of their compounds, so one that has been made can seem unstable, most of all where that element is among its competing phases."], "values": {"unscreened_plasma_energy_of_free_electrons_eV": 3.38, "least_unscreened_plasma_energy_over_polarisations_eV": 3.23, "polarisation_of_plasmon_and_onset": "none, as they are those of the mean ε", "lowest_plasmon_eV": 14.16, "interband_onset_eV": null, "reflectance_percent": {"450 nm": 51, "550 nm": 52, "633 nm": 50, "650 nm": 50}, "permittivity_at_633_nm": {"ε1": 8.6, "ε2": 22}, "dip_in_reflectance": {"wavelength_nm": 510, "reflectance_percent": 47}, "interband_ε2": {"0.5 eV": 50, "0.75 eV": 36, "1 eV": 28, "1.25 eV": 24, "1.5 eV": 20, "2 eV": 23, "3 eV": 17, "5 eV": 10}, "colour_CIELAB": {"L*": 77, "a*": 2, "b*": 1, "C*": 2}, "sunlight_absorbed_by_an_opaque_piece_percent": 46, "daylight_through_a_10_nm_film_percent": 21, "width_of_hyperbolic_range_eV": 0.0, "absorption_of_a_small_sphere_in_water_um2_per_um3": {"400 to 700 nm": 12, "700 to 1350 nm": 5.4}, "mean_interband_ε2_from_800_to_2500_nm": 30}, "structure": {"cell": {"a": 4.208, "c": 8.272}, "sites": [["Ba", "1a", 0, 0, 0], ["Co", "1b", 0, 0, 0.5], ["Al", "4i", 0, 0.5, 0.3426], ["Si", "2h", 0.5, 0.5, 0.151]], "relaxed_in": "r²SCAN", "starting_structure": "a calculated one, made by putting other elements into a structure from the Materials Project or the Crystallography Open Database and relaxing it with the learned potential PET-OMat"}, "ground_state": {"method": "r²SCAN", "program": "dft", "energy_above_hull_meV_per_atom": 63, "magnetic_order": "none"}, "notes_on_the_results": {"notes": ["The free electrons' plasma energy is 3.38 eV (3.5 across c and 3.2 along c). The mean ε₁ first rises through zero at 0.86 eV, but with an ε₂ of 32 that is too damped to count as a plasmon. The lowest zero that is sharp, or has little loss, is the plasmon at 14.16 eV.", "Up to 8 eV, the mean ε₂ of the transitions between bands has a local peak of 50 at 0.5 eV. It is already over 1 at 0.3 eV, the lowest energy that is looked at, so no onset is given. A clear window, in which it stays under 1 just above the plasmon, is looked for only where the plasmon lies under 5 eV.", "At 633 nm, depending on the polarisation, it reflects 49% across c and 54% along c, a contrast of 6 points by the unrounded values.", "The absorption of a small sphere of it in water has no strong, clear peak between 0.5 and 5 eV, but rises to 49 μm² per μm³ by 5 eV. The sphere's plasmon needs ε₁ near −3.5 and a small ε₂.", "From 2.43 eV to 3.01 eV, ε₁ is negative for one polarisation and positive for another, and that is the widest of several such stretches. But to count as hyperbolic it has to be larger in size than ε₂ in both, and no such range is 0.05 eV wide. Within that stretch it comes nearest at 2.80 eV, where ε is 6.4 + 18i across c and −4.5 + 20i along c."]}, "run_times": {"this_property": ["r²SCAN single point with independent-particle optics (8 atoms, 400 k-points, 100-point k-mesh for the optics, 78 bands, k·p interpolation between the k-points): 72 s on 4 vCPUs (Intel Xeon)."]}}